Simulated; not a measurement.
{"formula": "Cs2AmF8", "space_group": "I4/mmm", "property": "refractive index and optical absorption", "method": {"name": "r²SCAN by independent particles, moved to HSE06's gap, without excitons, local fields, phonons or spin–orbit coupling", "program": "dft", "known_error": "We have no test on magnets, and in our tests on 54 other crystals with direct gaps over 1.2 eV, it missed the refractive index measured below the gap by 3% on average."}, "notes": ["In a magnet one shift for all transitions is crude, and those within an ion's own shell, which colour many such crystals, are missing. With Am, spin–orbit coupling could lower the edge by anything from almost nothing to about 1.2 eV, and no value from this spectrum is corrected for that. If p, d or f levels of Am form a band edge, spin–orbit coupling mixes them, which can brighten a weak or forbidden transition, though not one that parity forbids. r²SCAN misplaces the f levels of Am, so the transitions from or to them are unreliable.", "Spin–orbit coupling, which is left out, splits a partly filled f shell, and may change the gap and this spectrum markedly.", "The onsets share the error of HSE06's gap. We have no test on such magnets, and in our tests on four magnetic dioxides of actinides HSE06 missed the measured gap by 0.3 eV on average.", "Coordinates of k are in the reciprocal axes of the conventional cell.", "The remaining notes are on the crystal's structure and ground state.", "Nearly all the compounds of Am from which the hull is built are copies of like elements' compounds, so a missing competing phase is likelier than usual.", "A partly filled 5f shell has several states in r²SCAN, and a calculation can end in one that is up to 0.1 eV per atom above the lowest, with another gap and another ranking of the magnetic orders. In our tests against measurement, r²SCAN bound trivalent americium too weakly, by about 0.8 eV for each Am atom, and tetravalent by 0.4. So it can make americium divalent where it really isn't.", "r²SCAN puts the filled 5f levels of americium too high and the empty ones too low, so the real gap may be much wider than r²SCAN's, as it was by 1.5 to 2 eV in our tests of three dioxides.", "r²SCAN can choose the wrong magnetic order, or give one to a crystal that really has none."], "caution": "The crystal's structure or ground state is in some doubt; see the notes after the results.", "values": {"refractive_index_at_long_wavelengths": 1.61, "electronic_permittivity": 2.59, "refractive_index_at_589_nm": 1.71, "refractive_index_at_589_nm_by_polarisation": {"across c": 1.7, "along c": 1.72}, "birefringence_at_long_wavelengths": 0.01, "birefringence_at_589_nm": 0.023, "abbe_number": null, "onset_of_direct_absorption_at_1_per_μm_eV": 2.65, "onset_above_band_gap_eV": 0.16, "onset_of_direct_absorption_at_10_per_μm_eV": 2.83, "direct_absorption_at_589_nm_per_μm": 0, "efficiency_of_an_ideal_solar_cell_0.5_μm_thick_by_direct_absorption_percent": 8.1}, "structure": {"cell": {"a": 7.07, "c": 11.067}, "sites": [["Cs", "4d", 0, 0.5, 0.25], ["Am", "2a", 0, 0, 0], ["F", "16m", 0.1727, 0.1727, 0.1102]], "relaxed_in": "r²SCAN", "starting_structure": "a guess, made by putting other elements into another crystal's structure, with its cell estimated from like compounds, by learned potentials and a fit to DFT's volumes"}, "ground_state": {"method": "r²SCAN", "program": "dft", "energy_above_hull_meV_per_atom": 29, "magnetic_order": "ferromagnetic", "kind_of_order_is_decided_in_this_method": false}, "notes_on_the_results": {"notes": ["Every transition is moved up by 1.16 eV, which makes the least direct gap 2.52 eV, as in HSE06. The band gap in HSE06 is 2.48 eV, and without phonons nothing is absorbed between the two.", "The transition across r²SCAN's least direct gap, at the zone-boundary point k = (0, 0, 1), is forbidden or nearly so: its Kane energy 2|p|²/m is under 0.01 eV. The first transition at that point whose mean Kane energy is 1 eV or more lies 2.37 eV higher.", "The polarisations' onsets lie close together: their spread, from where one reaches 1 per μm to where all do, is 0.08 eV.", "Up to 10 eV, the mean ε₂, smoothed by 0.1 eV, has 6 peaks, of which the lowest in energy and the most prominent are 1.3 at 2.9 eV, 2.7 at 3.3 eV, 4.3 at 4.9 eV and 2.7 at 6.8 eV.", "The mean index rises by 0.1622 from 656 to 486 nm, for an Abbe number of 4.4, which doesn't count, since the crystal absorbs at or near those wavelengths.", "Sunlight (AM1.5G) offers 6.4 mA/cm² above the band gap of 2.48 eV, of which a film 500 nm thick on a mirror, with no reflection at its front, absorbs 4.1. With only the radiative loss of a perfect absorber with that gap, a film's efficiency would be 8.1%.", "The remaining notes are on the crystal's structure and ground state.", "The ground state's moments on americium are the spins alone, without the orbital moments that spin–orbit coupling brings. The real moments on americium, and their order, may be quite different, or they may vanish.", "The magnetic order is undecided, since the lowest states are too close to rank with confidence. The spins lie 7.1 Å or more apart and hardly couple, so they would be paramagnetic at all but the lowest temperatures.", "The gap depends on the order: in r²SCAN and on the same k-points, another state, with opposed spins and no net moment, has a gap that is 0.08 eV wider."]}, "run_times": {"this_property": ["HSE06 single point with band energies (11 atoms, 3×3×3 k-mesh, bands at 5 k-points, spin-polarised): 83 s on 16 vCPUs (AMD EPYC).", "PBEsol+U single point, 2 runs (11 atoms, 2×2×2 k-mesh, spin-polarised): 9 to 10 s each on 4 vCPUs (Intel Xeon).", "PBEsol+U search for the lowest filling of the orbitals (11 atoms, 2×2×2 k-mesh, spin-polarised, light settings): 58 s on 4 vCPUs (Intel Xeon).", "HSE06 single point (11 atoms, 3×3×3 k-mesh, spin-polarised): 72 s on 16 vCPUs (Intel Xeon).", "r²SCAN single point with independent-particle optics, 2 runs (11 atoms, 144 k-points, spin-polarised): 1.8 min (1 k-point for the optics, 29 empty bands) and 31 min (63 empty bands, k·p interpolation between the k-points) on 4 vCPUs (Intel Xeon).", "Together these used 3.0 vCPU-hours."]}}